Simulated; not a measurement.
{"formula": "ZnGa2Se4", "space_group": "I-4", "property": "point defect", "of": {"defect": "interstitial H"}, "method": {"name": "DD-RSH-CAM supercell at one k-point, with the atoms held where r²SCAN left them after a search in PBEsol, and corrected for its size", "program": "VASP 6.6.1, with our DFT code for the band gap and the permittivities, and pydefect 0.10.1 for the correction", "known_error": "Hydrogen's levels were 0.13 eV from measured ones on average in eight semiconductors."}, "notes": ["Charges from +1 to −1 were calculated, in a supercell of 56 atoms whose images lie 11.1 Å apart. There, at one mean-value k-point, away from Γ, VASP relaxed nine defect structures with PBEsol, and then, with r²SCAN, the best at each charge that the defect held. A relaxation stops, often at its first step in the second functional, once it is predicted to gain under 4 meV more in the first or 8 meV in the second, and that gain is counted. One that runs out of steps may have up to 50 meV left. The size correction (after Kumagai and Oba) uses a static permittivity of 9.6 to 10.1 by axis.", "VASP then ran DD-RSH-CAM on four of the defect's structures and on the perfect cell, with the atoms held. Those are the states that were stable in r²SCAN or might become so, and the hybrid hasn't tested any other charge. The valence-band top is the perfect cell's highest level, moved by r²SCAN's step from its k-point to the true top, and the gap of 3.0 eV is DD-RSH-CAM's by our DFT code. DD-RSH-CAM's share of exact exchange falls from 100% at short range to 15% at long range, which is the inverse of the crystal's electronic permittivity, and is half way between at 0.4 Å.", "Only its likeliest places were calculated, so a lower one may have been missed. Only the nearest neighbours are listed, so longer bonds may be left out.", "The remaining notes are on the crystal's structure and ground state.", "The gap in r²SCAN is typically 20 to 30% too narrow, by our tests."], "values": {"host_band_gap_eV": 2.99, "stable_charges": [1, -1], "transition_levels": [{"charges": "+1/-1", "above_valence_band_eV": 2.25, "below_conduction_band_eV": 0.74}]}, "structure": {"cell": {"a": 5.569, "c": 10.929}, "sites": [["Zn", "2a", 0, 0, 0], ["Ga", "2b", 0, 0, 0.5], ["Ga", "2c", 0, 0.5, 0.25], ["Se", "8g", 0.2362, 0.257, 0.6322]], "relaxed_in": "r²SCAN", "starting_structure": "a calculated one from the Materials Project"}, "ground_state": {"method": "r²SCAN", "program": "our DFT code", "energy_above_hull_meV_per_atom": 0, "magnetic_order": "none"}, "notes_on_the_results": {"notes": ["As the Fermi level rises through the gap, the defect's charge goes from +1 to −1. (+1/−1) lies 2.25 eV above the valence-band top and 0.74 eV below the conduction-band bottom. It takes more than one electron at once (negative U), and there the charge 0 lies 0.71 eV higher by a hydrogen-like estimate.", "Counting from the valence-band top, the study from r²SCAN's energies, in HSE06's gap of 2.5 eV, has (+1/−1) at 1.86 eV. That puts (+1/−1) 0.66 eV below HSE06's conduction-band bottom.", "At a charge of +1, it has 1 Se at 1.50 Å. At a charge of −1, it has 2 Ga at 1.70 to 1.87 Å."]}, "run_times": {"this_property": ["Our DFT code, r²SCAN DFPT permittivity and Born charges with their ground state (7 atoms, 5×5×5 k-mesh, further k-points of its own for the field's response): 19 s on 16 vCPUs (AMD EPYC).", "Our DFT code, RPA@r²SCAN dielectric matrix at one q-point with its ground state (7 atoms, 4 k-points, 707 empty bands, 150 eV screening cutoff): 15 s on 16 vCPUs (AMD EPYC).", "Our DFT code, DD-RSH-CAM single point (7 atoms, 4×4×4 k-mesh): 31 s on 16 vCPUs (AMD EPYC).", "Our DFT code, DD-RSH-CAM's screened stand-in single point with band energies (7 atoms, 4×4×4 k-mesh, bands at 2 k-points): 49 s on 16 vCPUs (AMD EPYC).", "Our DFT code, r²SCAN single point (7 atoms, 4×4×4 k-mesh): 7 s on 4 vCPUs (AMD EPYC).", "Our DFT code, HSE06 single point with band energies (7 atoms, 4×4×4 k-mesh, bands at 2 k-points): 37 s on 16 vCPUs (AMD EPYC).", "Our DFT code, r²SCAN single point with band energies (7 atoms, 128 k-points, bands at 4 k-points): 13 s on 4 vCPUs (AMD EPYC).", "Our DFT code, r²SCAN DFPT Γ-point phonons, permittivity and Born charges with their ground state (7 atoms, 5×5×5 k-mesh, further k-points of its own for the field's response): 41 s on 16 vCPUs (AMD EPYC).", "pydefect, finite-size charge corrections, 15 runs: 2 to 3 s each on 4 vCPUs (AMD EPYC), summing to 34 s.", "Its runs, timed or not, include those on the perfect crystal, and the semilocal search for the defect's structures."]}}